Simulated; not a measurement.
{"formula": "ZrCuGa2", "space_group": "P4/mmm", "property": "optical response and colour of a metal", "method": {"name": "r²SCAN", "program": "dft", "known_error": "In our tests on 21 metals, its reflectance near 633 nm missed the measured one by 4 percentage points in the median, but by 19 to 28 in copper, TiN and AuAl₂, and in an earlier test by 38 in VN."}, "notes": ["The spectrum is that of independent particles, without local fields or spin–orbit coupling. The free electrons' damping isn't calculated, but taken as 0.1 eV. The transitions between bands are smeared by 0.1 eV, and their lifetimes, which would smooth peaks and dips, are left out.", "A reflectance is a flat surface's at normal incidence, and the colour is that of its mirror reflection in daylight. They and ε are means over polarisations. The film is free-standing and has that mean ε, and the sunlight is AM1.5G. The sphere is far smaller than the wavelength, and a value for a range is a mean over photon energy. The dip is the lowest clear local minimum from 390 to 750 nm, and its place is only rough.", "r²SCAN puts the filled d bands of Cu too high, so any transitions from them begin too low, in a true metal by some tenths of an eV.", "The lowest plasmon is taken as the first energy at which ε₁ rises through zero with an ε₂ under 2, or under 5 if that zero is sharp. The strongest peak of energy loss can lie far higher. Over 8 eV ε₁ often grazes zero, so the plasmon can be many eV wide, and another zero could have counted. Its energy hasn't been tested against measurement."], "values": {"unscreened_plasma_energy_of_free_electrons_eV": 5.11, "least_unscreened_plasma_energy_over_polarisations_eV": 4.85, "polarisation_of_plasmon_and_onset": "along c", "lowest_plasmon_eV": 14.95, "interband_onset_eV": null, "reflectance_percent": {"450 nm": 52, "550 nm": 49, "633 nm": 45, "650 nm": 45}, "permittivity_at_633_nm": {"ε1": 7.2, "ε2": 15}, "dip_in_reflectance": {"wavelength_nm": 630, "reflectance_percent": 45}, "interband_ε2": {"0.5 eV": 23, "0.75 eV": 22, "1 eV": 22, "1.25 eV": 20, "1.5 eV": 17, "2 eV": 15, "3 eV": 16, "5 eV": 12}, "colour_CIELAB": {"L*": 75, "a*": -3, "b*": -3, "C*": 5}, "sunlight_absorbed_by_an_opaque_piece_percent": 46, "daylight_through_a_10_nm_film_percent": 23, "width_of_hyperbolic_range_eV": 0.0, "absorption_of_a_small_sphere_in_water_um2_per_um3": {"400 to 700 nm": 12, "700 to 1350 nm": 6.8}, "mean_interband_ε2_from_800_to_2500_nm": 21}, "structure": {"cell": {"a": 4.025, "c": 3.948}, "sites": [["Zr", "1a", 0, 0, 0], ["Cu", "1c", 0.5, 0.5, 0], ["Ga", "2e", 0, 0.5, 0.5]], "relaxed_in": "r²SCAN", "starting_structure": "a calculated one from the Alexandria database"}, "ground_state": {"method": "r²SCAN", "program": "dft", "energy_above_hull_meV_per_atom": 23, "magnetic_order": "none"}, "notes_on_the_results": {"notes": ["The free electrons' plasma energy is 5.11 eV (4.9 across c and 5.6 along c). The plasmon is given for light polarised along c, where the crystal conducts best. That polarisation's ε₁ first rises through zero at 1.61 eV, but with an ε₂ of 15 that is too damped to count as a plasmon. The lowest zero that is sharp, or has little loss, is the plasmon at 14.95 eV.", "Up to 8 eV, the mean ε₂ of the transitions between bands has a local peak of 22 at 2.4 eV. For light polarised along c, the ε₂ of the transitions between bands is already over 1 at 0.3 eV, the lowest energy that is looked at, so no onset is given. A clear window, in which it stays under 1 just above the plasmon, is looked for only where the plasmon lies under 5 eV.", "The absorption of a small sphere of it in water has no strong, clear peak between 0.5 and 5 eV, but rises to 43 μm² per μm³ by 5 eV. The sphere's plasmon needs ε₁ near −3.5 and a small ε₂.", "From 3.44 eV to 4.35 eV, ε₁ is negative for one polarisation and positive for another, and that is the widest of several such stretches. But to count as hyperbolic it has to be larger in size than ε₂ in both, and no such range is 0.05 eV wide. Within that stretch it comes nearest at 3.60 eV, where ε is −0.94 + 14i across c and 3.0 + 14i along c."]}, "run_times": {"this_property": ["r²SCAN single point with independent-particle optics (4 atoms, 896 k-points, 25 empty bands, k·p interpolation between the k-points): 5.0 min on 4 vCPUs (AMD EPYC)."]}}